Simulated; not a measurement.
{"formula": "Rb2CaSnO4", "space_group": "I-4", "property": "effective masses", "method": {"name": "r²SCAN without spin–orbit coupling or phonons, as the bare bands' conductivity masses, averaged over each edge's carriers at 300 K", "program": "The DFT code and BoltzTraP2 26.3.1", "known_error": "We have no test on bands as narrow as its holes', whose masses depend strongly on the functional, and whose real carriers often hop as small polarons, while in our tests the electrons' masses of 12 semiconductors were 8% off HSE06's."}, "notes": ["A carrier's mass is the harmonic mean over directions.", "The distance to the next band is the least at one k-point, among the states within 0.1 eV of the edge.", "The remaining notes are on the crystal's structure and ground state.", "The gap in r²SCAN is typically 20 to 30% too narrow, by our tests."], "values": {"electron_mass_mₑ": 0.46, "electron_masses_by_direction_mₑ": {"in the ab plane": 0.46, "along c": 0.45}, "electron_density_of_states_mass_mₑ": 0.45, "effective_density_of_conduction_states_at_300_K_per_cm3": 7.6e+18, "conduction_bottom_at": "Γ", "distance_to_the_next_conduction_band_eV": 3.41, "hole_mass_mₑ": 6.4, "hole_masses_by_direction_mₑ": {"in the ab plane": 4.9, "along c": 16}, "hole_density_of_states_mass_mₑ": 10, "effective_density_of_valence_states_at_300_K_per_cm3": 8.5e+20, "valence_top_at": "Γ", "distance_to_the_next_valence_band_eV": 0.0}, "structure": {"cell": {"a": 6.218, "c": 8.441}, "sites": [["Rb", "2a", 0, 0, 0], ["Rb", "2c", 0, 0.5, 0.25], ["Ca", "2b", 0, 0, 0.5], ["Sn", "2d", 0, 0.5, 0.75], ["O", "8g", 0.1472, 0.2751, 0.6277]], "relaxed_in": "r²SCAN", "starting_structure": "a calculated one from the Alexandria database"}, "ground_state": {"method": "r²SCAN", "program": "dft", "energy_above_hull_meV_per_atom": 66, "magnetic_order": "none"}, "notes_on_the_results": {"notes": ["Two bands meet at the valence top, to within 5 meV."]}, "run_times": {"this_property": ["r²SCAN single point with band energies, 3 runs (8 atoms, 4×4×4 k-mesh): from 9 s (bands at 3 k-points) to 22 s (bands at 141 k-points) on 4 vCPUs (Intel Xeon), summing to 48 s.", "r²SCAN single point with band energies, 3 runs (8 atoms, 4×4×4 k-mesh): from 10 s to 26 s (both of those: bands at 320 k-points) on 16 vCPUs (Intel Xeon), summing to 51 s.", "BoltzTraP2, band interpolation and Boltzmann transport (8 atoms, 7 bands, 457 irreducible k-points): 29 s on 4 vCPUs (AMD EPYC).", "Together these used 19 vCPU-minutes."]}}